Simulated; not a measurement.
{"series": "dissociative adsorption, as the face changes (reaction: H₂O(g) → OH* + H*; crystal: GaP; cover of the other sites: none)", "what_changes": "the face", "about": "These values are gathered from the members' own records, and the series may have further members that aren't given here. A pair of members is compared in the methods that have both. The methods disagree on it if two put it in opposite orders, each by more than any stated margin, and it's otherwise too close to tell if one is within that margin. Signs are counted likewise. A percentage is null where the mean size is within the margin. Agreement between methods doesn't show that they're right.", "quantities": [{"quantity": "the barrier from the lowest earlier minimum on the surface to the saddle, in eV", "methods_and_checks": ["Plane-wave PAW DFT on slabs in VASP 6.6.1, with no zero-point terms. A learned potential proposed the structures, r²SCAN+rVV10 converged them, and any other method is a single point on those. This sort of step missed our check against measurements. Against 3 measured activation energies of hydrides' and HCl's sticking on Si(001) and Ge(001), with zero-point terms added and the lowest of our mechanisms for each, r²SCAN+rVV10 was off by 0.33 eV on average (98% of their mean size), and too low in each. On the same structures the error was 0.26 eV (77%) in HSE06-D3(BJ), 0.21 eV (62%) in rev-vdW-DF2, 0.19 eV (57%) in RPBE. An apparent activation energy of sticking is only a rough measure of the saddle's energy from the gas. These checks, and any counts of repeated searches, are from calculations in our DFT code, another code. On our DFT code's structures for 81 cases, VASP's barriers and energies differed from that code's by a mean 0.016 eV in r²SCAN+rVV10 (1.4% of their mean size), by 0.009 eV or less in HSE06-D3(BJ) and RPBE (under 1%), and by 0.031 eV in rev-vdW-DF2 (3%). In the 38 quickest of 64 cases that were repeated whole, r²SCAN+rVV10's values differed by a median 0.013 eV (1%). But three of those searches ended with another path or site, and had values up to fourfold, or 1.5 eV, apart. RPBE has no dispersion term, so can put a state that dispersion binds, as it does a large adsorbed molecule, far too high. The methods' agreement is therefore also counted without it."], "members": [{"member": "(001)-2×4 with mixed dimers, at the two atoms of one dimer (bare Ga and bare P)", "r²SCAN+rVV10": 0.71, "HSE06-D3(BJ)": 0.78, "rev-vdW-DF2": 0.67, "RPBE": 0.75}, {"member": "(110), at two bonded surface atoms (bare Ga and bare P)", "r²SCAN+rVV10": 1.52, "HSE06-D3(BJ)": 1.6, "rev-vdW-DF2": 1.46, "RPBE": 1.47}], "agreement": {"margin": 0.03, "all methods but RPBE": {"on_each_member's_sign": {"agree": 2, "disagree": 0}, "on_each_pair's_order": {"agree": 1, "disagree": 0}}, "all methods": {"on_each_member's_sign": {"agree": 2, "disagree": 0}, "on_each_pair's_order": {"agree": 1, "disagree": 0}}, "HSE06-D3(BJ) against r²SCAN+rVV10": {"on_each_member's_sign": {"agree": 2, "disagree": 0}, "on_each_pair's_order": {"agree": 1, "disagree": 0}, "mean_difference": 0.075, "mean_absolute_difference_as_percent_of_the_mean_size": 6.7, "mean_absolute_difference_in_changes_between_members_as_percent_of_their_mean_size": 1.2}, "rev-vdW-DF2 against r²SCAN+rVV10": {"on_each_member's_sign": {"agree": 2, "disagree": 0}, "on_each_pair's_order": {"agree": 1, "disagree": 0}, "mean_difference": -0.05, "mean_absolute_difference_as_percent_of_the_mean_size": 4.5, "mean_absolute_difference_in_changes_between_members_as_percent_of_their_mean_size": 2.5}, "RPBE against r²SCAN+rVV10": {"on_each_member's_sign": {"agree": 2, "disagree": 0}, "on_each_pair's_order": {"agree": 1, "disagree": 0}, "mean_difference": -0.005, "mean_absolute_difference_as_percent_of_the_mean_size": 4.0, "mean_absolute_difference_in_changes_between_members_as_percent_of_their_mean_size": 11.1}}}, {"quantity": "the largest rise on the whole way from the reactants to the products, any desorption included, in eV", "methods_and_checks": ["Plane-wave PAW DFT on slabs in VASP 6.6.1, with no zero-point terms. A learned potential proposed the structures, r²SCAN+rVV10 converged them, and any other method is a single point on those. This sort of step missed our check against measurements. Against 3 measured activation energies of hydrides' and HCl's sticking on Si(001) and Ge(001), with zero-point terms added and the lowest of our mechanisms for each, r²SCAN+rVV10 was off by 0.33 eV on average (98% of their mean size), and too low in each. On the same structures the error was 0.26 eV (77%) in HSE06-D3(BJ), 0.21 eV (62%) in rev-vdW-DF2, 0.19 eV (57%) in RPBE. An apparent activation energy of sticking is only a rough measure of the saddle's energy from the gas. These checks, and any counts of repeated searches, are from calculations in our DFT code, another code. On our DFT code's structures for 81 cases, VASP's barriers and energies differed from that code's by a mean 0.016 eV in r²SCAN+rVV10 (1.4% of their mean size), by 0.009 eV or less in HSE06-D3(BJ) and RPBE (under 1%), and by 0.031 eV in rev-vdW-DF2 (3%). In the 38 quickest of 64 cases that were repeated whole, r²SCAN+rVV10's values differed by a median 0.013 eV (1%). But three of those searches ended with another path or site, and had values up to fourfold, or 1.5 eV, apart. RPBE has no dispersion term, so can put a state that dispersion binds, as it does a large adsorbed molecule, far too high. The methods' agreement is therefore also counted without it."], "members": [{"member": "(001)-2×4 with mixed dimers, at the two atoms of one dimer (bare Ga and bare P)", "r²SCAN+rVV10": 0.71, "HSE06-D3(BJ)": 0.78, "rev-vdW-DF2": 0.67, "RPBE": 0.75}, {"member": "(110), at two bonded surface atoms (bare Ga and bare P)", "r²SCAN+rVV10": 1.52, "HSE06-D3(BJ)": 1.6, "rev-vdW-DF2": 1.46, "RPBE": 1.47}], "agreement": {"margin": 0.03, "all methods but RPBE": {"on_each_member's_sign": {"agree": 2, "disagree": 0}, "on_each_pair's_order": {"agree": 1, "disagree": 0}}, "all methods": {"on_each_member's_sign": {"agree": 2, "disagree": 0}, "on_each_pair's_order": {"agree": 1, "disagree": 0}}, "HSE06-D3(BJ) against r²SCAN+rVV10": {"on_each_member's_sign": {"agree": 2, "disagree": 0}, "on_each_pair's_order": {"agree": 1, "disagree": 0}, "mean_difference": 0.075, "mean_absolute_difference_as_percent_of_the_mean_size": 6.7, "mean_absolute_difference_in_changes_between_members_as_percent_of_their_mean_size": 1.2}, "rev-vdW-DF2 against r²SCAN+rVV10": {"on_each_member's_sign": {"agree": 2, "disagree": 0}, "on_each_pair's_order": {"agree": 1, "disagree": 0}, "mean_difference": -0.05, "mean_absolute_difference_as_percent_of_the_mean_size": 4.5, "mean_absolute_difference_in_changes_between_members_as_percent_of_their_mean_size": 2.5}, "RPBE against r²SCAN+rVV10": {"on_each_member's_sign": {"agree": 2, "disagree": 0}, "on_each_pair's_order": {"agree": 1, "disagree": 0}, "mean_difference": -0.005, "mean_absolute_difference_as_percent_of_the_mean_size": 4.0, "mean_absolute_difference_in_changes_between_members_as_percent_of_their_mean_size": 11.1}}}, {"quantity": "the saddle's energy from the gas, in eV", "methods_and_checks": ["Plane-wave PAW DFT on slabs in VASP 6.6.1, with no zero-point terms. A learned potential proposed the structures, r²SCAN+rVV10 converged them, and any other method is a single point on those. This sort of step missed our check against measurements. Against 3 measured activation energies of hydrides' and HCl's sticking on Si(001) and Ge(001), with zero-point terms added and the lowest of our mechanisms for each, r²SCAN+rVV10 was off by 0.33 eV on average (98% of their mean size), and too low in each. On the same structures the error was 0.26 eV (77%) in HSE06-D3(BJ), 0.21 eV (62%) in rev-vdW-DF2, 0.19 eV (57%) in RPBE. An apparent activation energy of sticking is only a rough measure of the saddle's energy from the gas. These checks, and any counts of repeated searches, are from calculations in our DFT code, another code. On our DFT code's structures for 81 cases, VASP's barriers and energies differed from that code's by a mean 0.016 eV in r²SCAN+rVV10 (1.4% of their mean size), by 0.009 eV or less in HSE06-D3(BJ) and RPBE (under 1%), and by 0.031 eV in rev-vdW-DF2 (3%). In the 38 quickest of 64 cases that were repeated whole, r²SCAN+rVV10's values differed by a median 0.013 eV (1%). But three of those searches ended with another path or site, and had values up to fourfold, or 1.5 eV, apart. RPBE has no dispersion term, so can put a state that dispersion binds, as it does a large adsorbed molecule, far too high. The methods' agreement is therefore also counted without it."], "members": [{"member": "(001)-2×4 with mixed dimers, at the two atoms of one dimer (bare Ga and bare P)", "r²SCAN+rVV10": 0.09, "HSE06-D3(BJ)": 0.24, "rev-vdW-DF2": 0.2, "RPBE": 0.55}, {"member": "(110), at two bonded surface atoms (bare Ga and bare P)", "r²SCAN+rVV10": 0.42, "HSE06-D3(BJ)": 0.56, "rev-vdW-DF2": 0.51, "RPBE": 0.94}], "agreement": {"margin": 0.03, "all methods but RPBE": {"on_each_member's_sign": {"agree": 2, "disagree": 0}, "on_each_pair's_order": {"agree": 1, "disagree": 0}}, "all methods": {"on_each_member's_sign": {"agree": 2, "disagree": 0}, "on_each_pair's_order": {"agree": 1, "disagree": 0}}, "HSE06-D3(BJ) against r²SCAN+rVV10": {"on_each_member's_sign": {"agree": 2, "disagree": 0}, "on_each_pair's_order": {"agree": 1, "disagree": 0}, "mean_difference": 0.145, "mean_absolute_difference_as_percent_of_the_mean_size": 56.9, "mean_absolute_difference_in_changes_between_members_as_percent_of_their_mean_size": 3.0}, "rev-vdW-DF2 against r²SCAN+rVV10": {"on_each_member's_sign": {"agree": 2, "disagree": 0}, "on_each_pair's_order": {"agree": 1, "disagree": 0}, "mean_difference": 0.1, "mean_absolute_difference_as_percent_of_the_mean_size": 39.2, "mean_absolute_difference_in_changes_between_members_as_percent_of_their_mean_size": 6.1}, "RPBE against r²SCAN+rVV10": {"on_each_member's_sign": {"agree": 2, "disagree": 0}, "on_each_pair's_order": {"agree": 1, "disagree": 0}, "mean_difference": 0.49, "mean_absolute_difference_as_percent_of_the_mean_size": 192.2, "mean_absolute_difference_in_changes_between_members_as_percent_of_their_mean_size": 18.2}}}, {"quantity": "the adsorption energy, in eV", "methods_and_checks": ["Plane-wave PAW DFT on slabs in VASP 6.6.1, with no zero-point terms. A learned potential proposed the structures, r²SCAN+rVV10 converged them, and any other method is a single point on those. This sort of step missed our check against measurements. Against 3 measured activation energies of hydrides' and HCl's sticking on Si(001) and Ge(001), with zero-point terms added and the lowest of our mechanisms for each, r²SCAN+rVV10 was off by 0.33 eV on average (98% of their mean size), and too low in each. On the same structures the error was 0.26 eV (77%) in HSE06-D3(BJ), 0.21 eV (62%) in rev-vdW-DF2, 0.19 eV (57%) in RPBE. An apparent activation energy of sticking is only a rough measure of the saddle's energy from the gas. These checks, and any counts of repeated searches, are from calculations in our DFT code, another code. On our DFT code's structures for 81 cases, VASP's barriers and energies differed from that code's by a mean 0.016 eV in r²SCAN+rVV10 (1.4% of their mean size), by 0.009 eV or less in HSE06-D3(BJ) and RPBE (under 1%), and by 0.031 eV in rev-vdW-DF2 (3%). In the 38 quickest of 64 cases that were repeated whole, r²SCAN+rVV10's values differed by a median 0.013 eV (1%). But three of those searches ended with another path or site, and had values up to fourfold, or 1.5 eV, apart. RPBE has no dispersion term, so can put a state that dispersion binds, as it does a large adsorbed molecule, far too high. The methods' agreement is therefore also counted without it."], "members": [{"member": "(001)-2×4 with mixed dimers, at the two atoms of one dimer (bare Ga and bare P)", "r²SCAN+rVV10": -0.61, "HSE06-D3(BJ)": -0.55, "rev-vdW-DF2": -0.47, "RPBE": -0.2}, {"member": "(110), at two bonded surface atoms (bare Ga and bare P)", "r²SCAN+rVV10": -1.1, "HSE06-D3(BJ)": -1.04, "rev-vdW-DF2": -0.95, "RPBE": -0.52}], "agreement": {"margin": 0.03, "all methods but RPBE": {"on_each_member's_sign": {"agree": 2, "disagree": 0}, "on_each_pair's_order": {"agree": 1, "disagree": 0}}, "all methods": {"on_each_member's_sign": {"agree": 2, "disagree": 0}, "on_each_pair's_order": {"agree": 1, "disagree": 0}}, "HSE06-D3(BJ) against r²SCAN+rVV10": {"on_each_member's_sign": {"agree": 2, "disagree": 0}, "on_each_pair's_order": {"agree": 1, "disagree": 0}, "mean_difference": 0.06, "mean_absolute_difference_as_percent_of_the_mean_size": 7.0, "mean_absolute_difference_in_changes_between_members_as_percent_of_their_mean_size": 0.0}, "rev-vdW-DF2 against r²SCAN+rVV10": {"on_each_member's_sign": {"agree": 2, "disagree": 0}, "on_each_pair's_order": {"agree": 1, "disagree": 0}, "mean_difference": 0.145, "mean_absolute_difference_as_percent_of_the_mean_size": 17.0, "mean_absolute_difference_in_changes_between_members_as_percent_of_their_mean_size": 2.0}, "RPBE against r²SCAN+rVV10": {"on_each_member's_sign": {"agree": 2, "disagree": 0}, "on_each_pair's_order": {"agree": 1, "disagree": 0}, "mean_difference": 0.495, "mean_absolute_difference_as_percent_of_the_mean_size": 57.9, "mean_absolute_difference_in_changes_between_members_as_percent_of_their_mean_size": 34.7}}}, {"quantity": "the reaction energy, in eV", "methods_and_checks": ["Plane-wave PAW DFT on slabs in VASP 6.6.1, with no zero-point terms. A learned potential proposed the structures, r²SCAN+rVV10 converged them, and any other method is a single point on those. This sort of step missed our check against measurements. Against 3 measured activation energies of hydrides' and HCl's sticking on Si(001) and Ge(001), with zero-point terms added and the lowest of our mechanisms for each, r²SCAN+rVV10 was off by 0.33 eV on average (98% of their mean size), and too low in each. On the same structures the error was 0.26 eV (77%) in HSE06-D3(BJ), 0.21 eV (62%) in rev-vdW-DF2, 0.19 eV (57%) in RPBE. An apparent activation energy of sticking is only a rough measure of the saddle's energy from the gas. These checks, and any counts of repeated searches, are from calculations in our DFT code, another code. On our DFT code's structures for 81 cases, VASP's barriers and energies differed from that code's by a mean 0.016 eV in r²SCAN+rVV10 (1.4% of their mean size), by 0.009 eV or less in HSE06-D3(BJ) and RPBE (under 1%), and by 0.031 eV in rev-vdW-DF2 (3%). In the 38 quickest of 64 cases that were repeated whole, r²SCAN+rVV10's values differed by a median 0.013 eV (1%). But three of those searches ended with another path or site, and had values up to fourfold, or 1.5 eV, apart. RPBE has no dispersion term, so can put a state that dispersion binds, as it does a large adsorbed molecule, far too high. The methods' agreement is therefore also counted without it."], "members": [{"member": "(001)-2×4 with mixed dimers, at the two atoms of one dimer (bare Ga and bare P)", "r²SCAN+rVV10": -0.82, "HSE06-D3(BJ)": -0.74, "rev-vdW-DF2": -0.68, "RPBE": -0.4}, {"member": "(110), at two bonded surface atoms (bare Ga and bare P)", "r²SCAN+rVV10": -0.8, "HSE06-D3(BJ)": -0.73, "rev-vdW-DF2": -0.68, "RPBE": -0.29}], "agreement": {"margin": 0.03, "all methods but RPBE": {"on_each_member's_sign": {"agree": 2, "disagree": 0}, "on_each_pair's_order": {"agree": 0, "disagree": 0, "too_close_to_tell": 1}}, "all methods": {"on_each_member's_sign": {"agree": 2, "disagree": 0}, "on_each_pair's_order": {"agree": 0, "disagree": 0, "too_close_to_tell": 1}}, "HSE06-D3(BJ) against r²SCAN+rVV10": {"on_each_member's_sign": {"agree": 2, "disagree": 0}, "on_each_pair's_order": {"agree": 0, "disagree": 0, "too_close_to_tell": 1}, "mean_difference": 0.075, "mean_absolute_difference_as_percent_of_the_mean_size": 9.3, "mean_absolute_difference_in_changes_between_members_as_percent_of_their_mean_size": null}, "rev-vdW-DF2 against r²SCAN+rVV10": {"on_each_member's_sign": {"agree": 2, "disagree": 0}, "on_each_pair's_order": {"agree": 0, "disagree": 0, "too_close_to_tell": 1}, "mean_difference": 0.13, "mean_absolute_difference_as_percent_of_the_mean_size": 16.0, "mean_absolute_difference_in_changes_between_members_as_percent_of_their_mean_size": null}, "RPBE against r²SCAN+rVV10": {"on_each_member's_sign": {"agree": 2, "disagree": 0}, "on_each_pair's_order": {"agree": 0, "disagree": 0, "too_close_to_tell": 1}, "mean_difference": 0.465, "mean_absolute_difference_as_percent_of_the_mean_size": 57.4, "mean_absolute_difference_in_changes_between_members_as_percent_of_their_mean_size": null}}}]}